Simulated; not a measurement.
{"formula": "SrPd2Al", "space_group": "P6_3/mmc", "property": "orbital make-up of the electronic states", "method": {"name": "r²SCAN, with Löwdin's projections of the states", "program": "our DFT code", "known_error": "In our tests on 61 crystals, our DFT code and VASP agreed within 0.05 eV on a centre and 1 point on a share nine times in ten, but another choice of orbitals often changes a share by 10 to 60% of itself, and typically moves a centre by 0.1 eV, or by 0.3 for an early metal's d and 0.7 for a metal's p."}, "notes": ["Our DFT code projects the states on free atoms' orbitals, made orthogonal by Löwdin's method, and our own script averages over energy, so counts and shares are approximate.", "A shell's centre is the mean energy of the middle 80% of its filled states, over all its element's atoms, and its marks are the means around their 10% and 90% points. Its count includes its share of the bonds, so a formally empty shell has one too.", "Energies are from the Fermi level, and states are counted down to −12 eV, or −17 for Al 3p. A shell may have gaps between its marks, so its centre is a mean and needn't be a level. Weight in a distant band can pull a mark far out, and the centre too.", "Densities of states are of both spins, and are converged to about 5%, except beside narrow peaks and in dips. Those at the Fermi level are averaged over about 0.1 eV, so beside a steep edge they take in its tail.", "The rest of the states lies in shells that aren't named, such as most elements' outer s, or in no orbital, as between the atoms. Most metals' empty p shells aren't projected on, so their neighbours' counts and shares take in part of that weight.", "The empty d shell of Sr is projected on for the shares, and not for the counts.", "The d shell of Sr is wide enough to take in part of the neighbours' states, so its weight at the Fermi level can be too high."], "structure": {"cell": {"a": 4.347, "c": 10.746}, "sites": [["Sr", "2c", "1/3", "2/3", 0.25], ["Pd", "4f", "1/3", "2/3", 0.5517], ["Al", "2a", 0, 0, 0]], "relaxed_in": "r²SCAN", "starting_structure": "a calculated one from the Alexandria database"}, "values": {"filled_shells": {"Pd 4d": {"electrons_per_atom": 9.5, "centre_eV": -3.17, "lower_mark_eV": -4.6, "upper_mark_eV": -1.9}, "Al 3p": {"electrons_per_atom": 2.3, "centre_eV": -2.79, "lower_mark_eV": -4.9, "upper_mark_eV": -0.4}}, "states_at_the_fermi_level_per_eV_per_atom": 0.42, "mean_states_per_eV_per_atom_in_ranges_from_the_fermi_level": {"−1.5 to 0 eV": 0.36, "−0.3 to 0 eV": 0.43, "0 to 0.3 eV": 0.4, "0 to 1.5 eV": 0.48}, "shares_at_the_fermi_level_percent": {"Al 3p": 31, "Sr 4d": 22, "Pd 4d": 19, "the rest": 28}, "states_at_the_fermi_level_per_eV_per_atom_of_its_element": {"Sr 4d": 0.38, "Pd 4d": 0.16, "Al 3p": 0.52}}, "ground_state": {"method": "r²SCAN", "program": "our DFT code", "energy_above_hull_meV_per_atom": 23, "magnetic_order": "none"}, "notes_on_the_results": {"notes": ["Within 1.5 eV of the Fermi level the density of states, per eV and atom and averaged over about 0.1 eV, is highest (0.58) at +1.45 eV. Within 1.5 eV of the Fermi level it is lowest (0.28) at −0.80 eV.", "The remaining notes are on the crystal's structure and ground state.", "Another structure of this formula, one from Alexandria in space group Pmmn, lies 13 meV per atom below the crystal."]}, "run_times": {"this_property": ["Our DFT code, r²SCAN single point with density of states, 2 runs (8 atoms, 400 k-points, 1,734-point k-mesh for the density of states): 67 to 68 s each on 4 vCPUs (Intel Xeon).", "Of these, the runs added for the analysis of the shells (methods run: r²SCAN) used 4.5 vCPU-minutes.", "Of these, the runs added for the analysis of the Fermi level (methods run: r²SCAN) used 4.5 vCPU-minutes.", "A calculation may also rest on runs that weren't added for it."]}}